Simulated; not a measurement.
{"formula": "Ba2InRuO6", "space_group": "Fm-3m", "property": "dielectric response", "method": {"name": "r²SCAN finite displacements for the vibrations and the Born charges, by forces and Berry phases, and HSE06 perturbation theory for the electronic permittivity, at 0 K, in its magnetic order and averaged over that order's domains", "program": "dft", "known_error": "In our tests of this method on magnetic insulators in which HSE06 gave a value, most of them with a U, the electronic permittivity was typically 5% from the measured one (12 crystals, whose mean errors reached 10%), and the static one typically 7% (15, many measured at room temperature, whose mean errors reached 21%), but no tested crystal had a moment on a 4d or 5d metal."}, "notes": ["Perturbation theory here doesn't take r²SCAN with spin, so the electronic permittivity is HSE06's, on the same structure.", "The indices and the reflectance, at normal incidence, hold well below the gap and above the vibrations, and the polarisability is by Clausius and Mossotti's relation.", "Tensors have x along a and y in the plane of a and b, and a Born tensor is that of the atom at its site's listed position, with a row for each direction of the field.", "The listed frequencies are harmonic, at Γ and transverse, with each degenerate set given once. Stability away from Γ wasn't calculated.", "The remaining notes are on the crystal's structure and ground state.", "r²SCAN can choose the wrong magnetic order, or give one to a crystal that really has none."], "caution": "Some of these results are doubtful; see the notes after them.", "values": {"static_permittivity": 22.4, "electronic_permittivity": 5.25, "ionic_permittivity": 17.1, "refractive_index": 2.29, "principal_refractive_indices": [2.291, 2.291, 2.291], "birefringence": 0.0, "reflectance_below_the_gap": 0.154, "electronic_polarisability_Å3_per_formula_unit": 19.4, "static_permittivity_tensor": [[22.4, 0, 0], [0, 22.4, 0], [0, 0, 22.4]], "electronic_permittivity_tensor": [[5.25, 0, 0], [0, 5.25, 0], [0, 0, 5.25]], "born_charges_e": [{"site": "Ba", "mean": 2.75}, {"site": "In", "mean": 4.92}, {"site": "Ru", "mean": 5.91}, {"site": "O", "mean": -2.72, "tensor": [[-4.58, 0, 0], [0, -1.79, 0], [0, 0, -1.79]]}], "infrared_active_frequencies_cm-1": [128, 212, 331, 558], "permittivity_that_each_adds": [4.32, 8.24, 2.03, 2.54], "other_optical_frequencies_cm-1": [81, 115, 244, 349, 519, 761], "highest_polar_longitudinal_frequency_cm-1": 721}, "structure": {"cell": {"a": 8.216}, "sites": [["Ba", "8c", 0.25, 0.25, 0.25], ["In", "4a", 0, 0, 0], ["Ru", "4b", 0.5, 0.5, 0.5], ["O", "24e", 0.2614, 0, 0]], "relaxed_in": "r²SCAN", "starting_structure": "a calculated one from the Alexandria database"}, "ground_state": {"method": "r²SCAN", "program": "dft", "energy_above_hull_meV_per_atom": 0, "magnetic_order": "antiferromagnetic"}, "notes_on_the_results": {"notes": ["Of the 17.1 that the ions add to the mean permittivity, 8.24 comes from the vibration at 212 cm⁻¹ (kinetic energy 56% In and 39% O), 4.32 from that at 128 cm⁻¹ (53% Ba, 18% In, 15% Ru and 14% O) and 2.54 from that at 558 cm⁻¹ (93% O). The polar vibrations' mean frequency, weighted by what each adds and taken over inverse squares, is 190 cm⁻¹.", "The lowest optical vibration's kinetic energy is 100% O, and the highest one's 100% O.", "Where the gap without exact exchange is narrow or closed, as it is here, HSE06's electronic permittivity can be far off.", "Whether it has a gap depends on its magnetic state, since it is a metal in at least one other that was tried.", "The structure's symmetry forbids piezoelectricity.", "For comparison, the crystal was relaxed again and calculated wholly in PBEsol, with a U of 3.5 eV on Ru. Its volume there is 1.6% smaller. Its gap on the k-mesh is then 1.27 eV. That gives a mean electronic permittivity of 6.45 and a static one of 25.4, with the lowest vibration at 5i cm⁻¹. That relaxation, and any run in PBEsol with phonons or Berry phases, count in this record's times, but not in its values.", "The remaining notes are on the crystal's structure and ground state.", "Without a U, the gap in r²SCAN of a compound with moments on an open d shell can be several times too narrow.", "The ground state leaves out spin–orbit coupling, which is strong on Ru, and can change or remove the moments, and with them the order and any gap."]}, "run_times": {"this_property": ["r²SCAN finite-difference Γ-point phonons with their ground state (20 atoms, 96 k-points, spin-polarised): 2.3 min on 16 vCPUs (AMD EPYC).", "r²SCAN single point with Berry-phase polarisation, 13 runs (20 atoms, 245 k-points, spin-polarised): 11 to 50 s each on 16 vCPUs (AMD EPYC), summing to 5.5 min.", "HSE06 single point (20 atoms, 36 k-points, spin-polarised): 23 s on 16 vCPUs (AMD EPYC).", "HSE06 DFPT permittivity and Born charges with their ground state (20 atoms, 36 k-points, further k-points of its own for the field's response, spin-polarised): 6.7 min on 32 vCPUs (Intel Xeon).", "PBEsol+U single point, 2 runs (20 atoms, spin-polarised): 13 s (36 k-points) and 13 s (150 k-points) on 4 vCPUs (AMD EPYC).", "PBEsol+U relaxation (20 atoms, 36 k-points, spin-polarised, 5 steps): 11 s on 4 vCPUs (AMD EPYC).", "PBEsol+U single point with band energies, 3 runs (20 atoms, 150 k-points, spin-polarised): from 11 s (bands at 21 k-points) to 19 s (bands at 66 k-points) on 16 vCPUs (AMD EPYC), summing to 47 s.", "PBEsol+U DFPT Γ-point phonons, permittivity and Born charges with their ground state (20 atoms, 96 k-points, further k-points of its own for the field's response, spin-polarised): 1.9 min on 16 vCPUs (AMD EPYC).", "Together these used 6.5 vCPU-hours."]}}